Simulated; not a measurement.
{"formula": "CaCrO4", "space_group": "I4_1/amd", "property": "point defect", "of": {"defect": "N on O's site"}, "method": {"name": "HSE06 supercell at one k-point, with the atoms held where r²SCAN left them after a search in PBEsol, and corrected for its size", "program": "VASP 6.6.1, with our DFT code for the band gap and the permittivities, and pydefect 0.10.1 for the correction", "known_error": "Only two deep acceptors' levels were checked, which were 0.06 and 0.13 eV deeper than measured; it binds localised holes less deeply than our study in r²SCAN, by up to 2 eV in the widest gaps."}, "notes": ["Charges from +3 to −1 were calculated, in a supercell of 48 atoms whose images lie 9.6 Å apart. There, at one mean-value k-point, away from Γ, VASP relaxed 18 defect structures with PBEsol, and then, with r²SCAN, the best at each charge that the defect held. A relaxation stops, often at its first step in the second functional, once it is predicted to gain under 4 meV more in the first or 8 meV in the second, and that gain is counted. One that runs out of steps may have up to 50 meV left. The size correction (after Kumagai and Oba) uses a static permittivity of 7.0 to 9.9 by axis.", "VASP then ran HSE06 on six of the defect's structures and on the perfect cell, with the atoms held. Those are the states that were stable in r²SCAN or might become so, and the hybrid hasn't tested any other charge. The valence-band top is the perfect cell's highest level, moved by r²SCAN's step from its k-point to the true top, and the gap of 3.7 eV is HSE06's by our DFT code.", "In such a compound of Cr, HSE06's gap may be too wide as well as too narrow, and the levels' depths err with it.", "The remaining notes are on the crystal's structure and ground state.", "In a chromate or an alkali metal's vanadate, the gap in r²SCAN can be too wide, as four were by 15 to 23% in our tests."], "caution": "Some of these results are doubtful; see the notes after them.", "values": {"host_band_gap_eV": 3.69, "stable_charges": null, "transition_levels": [{"charges": "+3/+2", "above_valence_band_eV": 0.93, "below_conduction_band_eV": 2.77}, {"charges": "+2/0", "above_valence_band_eV": null, "below_conduction_band_eV": null}, {"charges": "0/-1", "above_valence_band_eV": 2.36, "below_conduction_band_eV": 1.33}]}, "structure": {"origin_choice": 2, "cell": {"a": 7.23, "c": 6.254}, "sites": [["Ca", "4a", 0, 0.75, 0.125], ["Cr", "4b", 0, 0.25, 0.375], ["O", "16h", 0, 0.0702, 0.2154]], "relaxed_in": "r²SCAN", "starting_structure": "a measured one from the Crystallography Open Database"}, "ground_state": {"method": "r²SCAN", "program": "our DFT code", "energy_above_hull_meV_per_atom": 0, "magnetic_order": "none"}, "notes_on_the_results": {"notes": ["The study in r²SCAN has these doubts. The closed shell at a charge of +1 came out unstable beside a stable open one, from whose structure it wasn't started. So a lower form or spin of it may have been missed, and its energy and levels aren't settled. That charge may be the lowest in mid-gap, so the energy there isn't settled. By this method a hole also traps itself in the perfect crystal, by 0.40 eV, so no more than the rest of its depth binds it to the defect. The hybrid ran only on its structures, so a level beside a charge of +1 isn't settled here either.", "As the Fermi level rises through the gap, the defect's charge seems to go from +3 to +2, then 0, then −1. (+3/+2) lies 0.93 eV above the valence-band top and 2.77 eV below the conduction-band bottom. (+2/0) isn't settled, and came out 1.58 eV above the valence-band top and 2.11 eV below the conduction-band bottom. It takes more than one electron at once (negative U), and there the charge +1 lies 0.14 eV higher. (0/−1) lies 2.36 eV above the valence-band top and 1.33 eV below the conduction-band bottom.", "Counting from the valence-band top, the study from r²SCAN's energies, in the same gap, has (+3/+2) at 0.70 eV; (+2/0) unsettled at 1.24 eV; (0/−1) at 2.57 eV. That study's energy at a charge of 0 isn't plain r²SCAN's, whose self-interaction tends to spread a carrier. The trapped hole's energy is taken from its orbital, as calculated in the same structure without that carrier. Not all of that study's levels are settled.", "At a charge of −1, it has 1 Cr at 1.60 Å, where O had 1 Cr at 1.64 Å. At a charge of 0, with one unpaired electron and 67% of the atoms' spin on one N and one Cr, it has 1 Cr at 1.67 Å, where O had 1 Cr at 1.64 Å. At a charge of +2, with one unpaired electron and 69% of the atoms' spin on one N and one O, it has 1 O at 1.28 Å and 1 Cr at 1.79 Å, where O had 1 Cr at 1.64 Å, and lies 1.8 Å off the site, and one Cr atom has moved 1.0 Å away from the defect's site. At a charge of +3, it has 2 O at 1.35 to 1.40 Å, where O had 1 Cr at 1.64 Å (of which 1 Cr is now 1.92 Å away), and lies 2.0 Å off the site, and 3 O atoms have moved 0.8 to 1.0 Å off their sites.", "At a charge of −1, HSE06 leaves a force of 1.4 eV/Å, net of any in the perfect cell, on an atom, so that state might gain up to some tenths of an eV by relaxing. With self-interaction taken out, the study in r²SCAN traps a hole 2.57 eV from the valence-band top, at a charge of 0. Methods can differ by half an eV or more on such a carrier, even on one structure.", "At a charge of +3 it has moved so far that it is really an interstitial beside a vacancy. Only the nearest neighbours are listed, so longer bonds may be left out."]}, "run_times": {"this_property": ["Our DFT code, r²SCAN single point (12 atoms, 4×4×4 k-mesh): 8 s on 4 vCPUs (Intel Xeon Platinum 8488C).", "Our DFT code, HSE06 single point (12 atoms, 4×4×4 k-mesh): 18 s on 16 vCPUs (Intel Xeon).", "Our DFT code, r²SCAN single point with band energies (12 atoms, 5×5×5 k-mesh, bands at 4 k-points): 8 s on 4 vCPUs (Intel Xeon).", "Our DFT code, r²SCAN DFPT Γ-point phonons, permittivity and Born charges with their ground state (12 atoms, 5×5×5 k-mesh, further k-points of its own for the field's response): 21 s on 16 vCPUs (AMD EPYC).", "pydefect, finite-size charge corrections, 30 runs: 2 to 3 s each on 4 vCPUs, summing to 61 s.", "Its runs, timed or not, include those on the perfect crystal, and the semilocal search for the defect's structures."]}}